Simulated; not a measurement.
{"formula": "Ga2S3", "space_group": "Cc", "property": "Seebeck coefficient against doping and temperature", "of": {"carriers": "electrons"}, "method": {"name": "Boltzmann equation at a constant relaxation time, on r²SCAN's bands with spin–orbit coupling", "program": "The DFT code and BoltzTraP2 26.3.1", "known_error": "In our only tests with gaps over 1 eV in r²SCAN, on three oxides and TiCoSb, whose gaps reach 2.2 eV, it fell short of all 14 measured coefficients, typically by a third."}, "notes": ["BoltzTraP2 interpolated the bands from 332 k-points that symmetry leaves distinct, and misses further points near the edges by about 1 meV.", "Each mass is that of one parabolic band with as many electrons and the same conductivity or Seebeck coefficient.", "The values without an axis are for grains of all orientations side by side. In so low a symmetry the axes are the conductivity's principal ones, which are found anew at each doping and temperature.", "While one sign of carrier conducts, the coefficient depends on how the relaxation time changes with energy, and not on its length. The second set of values has scattering in proportion to the density of states, which in doped crystals missed measurements by more, nearly always falling short, and sometimes had the wrong sign.", "Doping only moves the Fermi level in the static crystal's bands, which is crude at 10²¹ per cm³. Phonon drag and polarons are left out, and whether the crystal can be so doped or so heated isn't calculated.", "The remaining notes are on the crystal's structure and ground state.", "A crystal with this formula and space group has been made, but this one began from another, predicted structure, and needn't have the same arrangement of atoms.", "The gap in r²SCAN is typically 20 to 30% too narrow, by our tests."], "structure": {"cell": {"a": 6.416, "b": 11.271, "c": 6.377, "beta": 108.69}, "sites": [["Ga", "4a", 0, 0.0841, 0], ["Ga", "4a", 0.0325, 0.2531, 0.5038], ["S", "4a", 0.1381, 0.413, 0.3655], ["S", "4a", 0.1489, 0.251, 0.8872], ["S", "4a", 0.1527, 0.0795, 0.3826]], "relaxed_in": "r²SCAN", "starting_structure": "a calculated one from the Materials Project"}, "values": {"net_doping_per_cm3": [1e+18, 1e+19, 1e+20, 1e+21], "seebeck_coefficient_microvolt_per_K": {"300 K": [-331, -151, -59, -39], "600 K": [-439, -250, -130, -70], "900 K": [-536, -344, -195, -97]}, "seebeck_coefficient_with_scattering_by_density_of_states_microvolt_per_K": {"300 K": [-277, -106, 8, -7], "600 K": [-365, -175, -20, -10], "900 K": [-425, -231, -61, -6]}, "seebeck_coefficient_by_axis_microvolt_per_K": {"best conducting": {"300 K": [-333, -153, -68, -49], "600 K": [-449, -262, -152, -82], "900 K": [-562, -371, -224, -109]}, "second": {"300 K": [-331, -151, -55, -22], "600 K": [-435, -246, -116, -47], "900 K": [-519, -327, -171, -74]}, "third": {"300 K": [-328, -147, -47, -14], "600 K": [-425, -235, -100, -40], "900 K": [-502, -309, -152, -73]}}, "conductivity_over_relaxation_time_1e18_per_ohm_m_s": {"300 K": [0.096, 0.93, 7.4, 48], "600 K": [0.086, 0.84, 7.0, 45], "900 K": [0.073, 0.72, 6.2, 42]}, "conductivity_over_relaxation_time_by_axis_1e18_per_ohm_m_s": {"best conducting": {"300 K": [0.12, 1.2, 10, 96], "600 K": [0.11, 1.1, 10, 91], "900 K": [0.1, 1.0, 9.8, 85]}, "second": {"300 K": [0.091, 0.88, 6.9, 31], "600 K": [0.081, 0.78, 6.2, 29], "900 K": [0.065, 0.64, 5.2, 26]}, "third": {"300 K": [0.076, 0.73, 5.1, 16], "600 K": [0.065, 0.62, 4.5, 16], "900 K": [0.049, 0.48, 3.6, 15]}}, "fermi_level_above_the_conduction_band_bottom_eV": {"300 K": [-0.03, 0.05, 0.23, 0.48], "600 K": [-0.13, 0.0, 0.19, 0.46], "900 K": [-0.26, -0.08, 0.14, 0.44]}, "conductivity_mass_in_electron_masses": {"300 K": [0.29, 0.3, 0.38, 0.59], "600 K": [0.33, 0.33, 0.41, 0.62], "900 K": [0.39, 0.39, 0.45, 0.67]}, "seebeck_mass_in_electron_masses": {"300 K": [0.28, 0.29, 0.43, 1.3], "600 K": [0.33, 0.34, 0.54, 1.2], "900 K": [0.46, 0.48, 0.66, 1.2]}, "highest_power_factor_over_relaxation_time_1e10_W_per_m_K2_s": {"300 K": 8.0, "600 K": 24, "900 K": 42}, "doping_at_that_power_factor_per_cm3": {"300 K": 6e+20, "600 K": 6e+20, "900 K": 7e+20}, "seebeck_coefficient_at_that_power_factor_microvolt_per_K": {"300 K": -49, "600 K": -89, "900 K": -115}, "with_a_coefficient_of_at_least_100_microvolt_per_K": {"highest_power_factor_over_relaxation_time_1e10_W_per_m_K2_s": {"300 K": 2.1, "600 K": 23}, "doping_at_that_power_factor_per_cm3": {"300 K": 1e+19, "600 K": 4e+20}, "seebeck_coefficient_at_that_power_factor_microvolt_per_K": {"300 K": -131, "600 K": -101}}, "gap_of_these_bands_eV": 2.46}, "ground_state": {"method": "r²SCAN", "program": "dft", "energy_above_hull_meV_per_atom": 0, "magnetic_order": "none"}, "notes_on_the_results": {"notes": ["The bands have a gap of 2.46 eV, against a gap of 2.46 eV without spin–orbit coupling.", "Within 0.3 eV of their bottom, the conduction bands have minima at Γ (one valley) and at a point near k = (0.35, 0.99, −0.35) (2 valleys, 0.26 eV higher). Here k is in the reciprocal axes of the conventional cell. Valleys with a barrier of under 15 meV between them count as one.", "The highest power factor is sought among the dopings of 10¹⁷ to 10²¹ per cm³ that give the coefficient the carriers' own sign, and leave the Fermi level within 0.5 eV of the gap. At 300 and 600 K its coefficient is under 100 μV/K in size, so the carriers' own conduction of heat would leave a poor thermoelectric."]}, "run_times": {"this_property": ["r²SCAN+SOC single point with band energies, 3 runs (10 atoms, 36 k-points): from 23 s (bands at 63 k-points) to 81 s (bands at 212 k-points) on 16 vCPUs (Intel Xeon), summing to 2.3 min.", "BoltzTraP2, band interpolation and Boltzmann transport (10 atoms, 18 bands, 332 irreducible k-points): 14 s on 4 vCPUs (Intel Xeon).", "BoltzTraP2, band interpolation and search for valleys (10 atoms, 18 bands, 332 irreducible k-points): 6 s on 4 vCPUs (Intel Xeon).", "Together these used 39 vCPU-minutes."]}}